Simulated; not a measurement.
{"formula": "Mn3Sn", "space_group": "Cmcm", "property": "relaxed structure and ground state", "method": {"name": "SCAN", "program": "VASP 6.6.1", "in_general": "The crystal is relaxed with density functional theory in VASP, a plane-wave PAW code, using SCAN, a meta-GGA functional, with spin. DFT starts from a learned potential's guess (PET-MAD or PET-OMat) where that lies near the starting structure, and from the starting structure too where the guess goes far. A few collinear magnetic orders are tried wherever a moment survives, and the relaxation keeps the starting symmetry unless such an order lowers it. All this is at 0 K, for perfectly ordered crystals, without zero-point energy, spin–orbit coupling, a Hubbard U or long-range dispersion forces. VASP gives the energies, forces and stresses, and our own optimiser moves the atoms and the cell, with the stress corrected for the finite cutoff.", "caveats": ["Real crystals have a little extra Mn on the Sn sites. This is the ideal Mn₃Sn."]}, "caution": "Some of these results are doubtful; see the notes after them.", "values": {"volume_Å3_per_atom": 15.92, "density_g_per_cm3": 7.39, "formation_energy_eV_per_atom": -0.016, "band_gap_eV": 0.0, "magnetic_order": "ferrimagnetic", "net_spin_moment_μB_per_formula_unit": 3.24, "largest_atomic_spin_moment_μB": 3.9}, "structure": {"cell": {"a": 5.723, "b": 9.759, "c": 4.562}, "sites": [["Mn", "4c", 0, 0.1476, 0.25], ["Mn", "8g", 0.2422, 0.9104, 0.25], ["Sn", "4c", 0, 0.6613, 0.25]], "relaxed_in": "SCAN", "starting_structure": "a measured one from the Crystallography Open Database", "before_relaxation": {"space_group": "P6_3/mmc", "cell": {"a": 5.67, "c": 4.53}, "sites": [["Mn", "6h", 0.833, 0.666, 0.25], ["Sn", "2c", "1/3", "2/3", 0.25]]}}, "measured": ["Measured at an unlisted temperature, in space group P6_3/mmc: a = 5.670 Å and c = 4.530 Å (Transactions of the Metallurgical Society of AIME 242, 1661, 1968; COD 1522909). The relaxed volume is 1.0% larger. The relaxed crystal is less symmetric than the measured one: its cell's shape differs by strains of up to 1.0%, and its atoms are displaced by up to 0.19 Å."], "notes_on_the_results": {"notes": ["Relaxed Mn₃Sn: space group Cmcm, 8 atoms in the primitive cell, 15.92 Å³ per atom, 7.39 g/cm³", "The crystal began in space group P6_3/mmc with 8 atoms in the primitive cell, and lost some of that symmetry.", "Neighbours: Mn1 has 8 Mn (2 at 2.70, 4 at 2.73 and 2 at 2.96 Å) and 4 Sn (2 at 2.86 and 2 at 2.95 Å) [anticuboctahedron]. Mn2 has 8 Mn at 2.70 to 2.96 Å and 4 Sn (1 at 2.80, 2 at 2.81 and 1 at 2.86 Å) [anticuboctahedron]. Sn has 12 Mn at 2.80 to 2.95 Å [anticuboctahedron]. The shortest Sn–Sn distance is 3.89 Å.", "DFT ends in this structure both from the starting structure and from a learned potential's guess.", "Formation energy: −0.016 eV per atom, from antiferromagnetic δ-Mn (space group Im-3m, not its usual form) and grey Sn (space group Fd-3m).", "Magnetism: ferrimagnetic, with a net moment of 3.24 μB per formula unit (μ₀M = 0.592 T). Spins are opposed in all of the Mn1–Mn2 pairs at 2.70 Å and in all at 2.73 Å. The moments within atomic spheres, whose radii are about 0.4 of each atom's shortest bond and so grow with it, are Mn2 3.59, Mn1 −3.90, Sn −0.10 μB.", "This is the lowest state found from 26 collinear starts. On one structure from earlier in the search, far from the final one, rougher runs with fewer k-points give the states these energies in meV per Mn, by the share of Mn–Mn pairs that are opposed: this order (2/3 at 2.72 Å, 2/3 at 2.77 Å and 2/3 at 2.96 Å), −141; none at 2.72 Å, none at 2.77 Å and 2/3 at 2.96 Å, −39; none at 2.72 Å, all at 2.77 Å and none at 2.96 Å, −27; none at 2.72 Å, half at 2.77 Å and none at 2.96 Å, −26; parallel, 0. With each relaxed and with the full k-points, this state lies 149 meV per Mn below parallel spins. The list leaves out further states, from +6.0 up.", "By our own fit to the orders' energies, the couplings compete. So a non-collinear order, which this search leaves out, is likely to be lower.", "Band gap (SCAN): none, so it is a metal. The density of states at the Fermi level, averaged over about 0.1 eV, is 0.85 per eV per atom. Its spin polarisation is 31%, in favour of the minority spin."], "on_the_method": {"caveats": ["Its ground state is ferrimagnetic by opposed spins, unequal in size or number, on sites that are all alike in the starting structure."]}}, "run_times": {"this_calculation": ["VASP, SCAN single point, 28 runs (8 atoms, light settings): from 4.9 min (4×4×4 k-mesh, spin-polarised) to 5.2 h (288 k-points, spin-polarised) on 4 vCPUs, summing to 23 h.", "VASP, SCAN single point, 23 runs (spin-polarised): from 5.8 min (8 atoms, 252 k-points, light settings) to 92 min (16 atoms, 144 k-points, light settings) on 16 vCPUs, summing to 8.8 h.", "The learned potential PET-OMat, finite-difference Hessian to precondition DFT's relaxation, 20 runs: from 8 s to 13 s (both of those: 8 atoms) on 4 vCPUs, summing to 3.6 min.", "VASP, SCAN relaxation, 20 runs (spin-polarised): from 11 min (8 atoms, 80 k-points, 4 steps) to 5.9 h (16 atoms, 108 k-points, 9 steps) on 16 vCPUs, summing to 22 h.", "VASP, SCAN single point with band energies (8 atoms, 360 k-points, bands at 166 k-points, spin-polarised): 33 min on 16 vCPUs (AMD EPYC).", "Together these used 600 vCPU-hours."]}}